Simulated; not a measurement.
{"series": "A free film of ZrO2 with faces that come from the fluorite cube's {111}, 5 layers of cations thick, at its crystal's own lattice, with 2 × (O replaced by 2 F) on each face of the cell", "what_changes": "the phase and its face", "about": "These values are gathered from the members' own records, and the series may have further members that aren't given here. A pair of members is compared in the methods that have both. The methods disagree on it if two put it in opposite orders, each by more than any stated margin, and it's otherwise too close to tell if one is within that margin. Signs are counted likewise. A percentage is null where the mean size is within the margin. Agreement between methods doesn't show that they're right.", "quantities": [{"quantity": "the mean surface energy of its two faces, against free HF and H2O at 0 K, in J/m²", "methods_and_checks": ["Single points, in VASP unless another code is named, on r²SCAN+rVV10 structures that the learned potential PET-MAD searched, at 0 K with static nuclei. One-shot HSE06 is HSE06's energy and levels on r²SCAN+rVV10's orbitals, without self-consistency. It hasn't been checked against measurements. A search with twice the effort, from another seed, found a lower form, by over 0.02 J/m², in 3 of 34 films with an ending or moved ions that keep their phase. The largest gain was 0.09 J/m², or 8% of their mean surface energy. The records give the forms so found, but a film with no such start may have missed as much."], "members": [{"member": "cubic (Fm-3m), (111)", "note": "It has left its phase, as it was cut, and its middle fits the tetragonal (P4₂/nmc) crystal."}, {"member": "cubic P-43m (the rhombohedral R3m phase before any strain), (111)", "note": "It has left its phase, as it was cut, and its middle fits the tetragonal (P4₂/nmc) crystal. Its cut leaves two unlike faces."}, {"member": "monoclinic (P2₁/c), (-111)", "r²SCAN+rVV10": -0.169, "r²SCAN": -0.339, "PBEsol": -0.254, "LDA": -0.254, "one-shot HSE06": -0.311}, {"member": "monoclinic (P2₁/c), (111)", "r²SCAN+rVV10": 0.118, "r²SCAN": -0.057, "PBEsol": 0.019, "LDA": 0.083, "one-shot HSE06": -0.042}, {"member": "non-polar orthorhombic (Pbcn), (111)", "note": "ZrO2's free Pbcn crystal isn't quite a minimum in r²SCAN+rVV10. The bare film that its change counts from is only metastable, 0.29 J/m² over one that has left the phase, in r²SCAN+rVV10.", "r²SCAN+rVV10": -0.159, "r²SCAN": -0.329, "PBEsol": -0.261, "LDA": -0.211, "one-shot HSE06": -0.319}, {"member": "polar orthorhombic (Pca2₁), (111)", "note": "A film that we count as having left this phase is 0.06 J/m² lower in r²SCAN+rVV10. Its faces have over 11 μC/cm² of uncancelled charge."}, {"member": "tetragonal (P4₂/nmc), (101)", "r²SCAN+rVV10": -0.137, "r²SCAN": -0.341, "PBEsol": -0.231, "LDA": -0.139, "one-shot HSE06": -0.31}], "agreement": {"margin": 0.02, "all methods": {"on_each_member's_sign": {"agree": 3, "disagree": 1}, "on_each_pair's_order": {"agree": 3, "disagree": 0, "too_close_to_tell": 3}}, "r²SCAN against r²SCAN+rVV10": {"on_each_member's_sign": {"agree": 3, "disagree": 1}, "on_each_pair's_order": {"agree": 3, "disagree": 0, "too_close_to_tell": 3}, "mean_difference": -0.18, "mean_absolute_difference_as_percent_of_the_mean_size": 123.3, "mean_absolute_difference_in_changes_between_members_as_percent_of_their_mean_size": 12.1}, "PBEsol against r²SCAN+rVV10": {"on_each_member's_sign": {"agree": 3, "disagree": 0, "too_close_to_tell": 1}, "on_each_pair's_order": {"agree": 5, "disagree": 0, "too_close_to_tell": 1}, "mean_difference": -0.095, "mean_absolute_difference_as_percent_of_the_mean_size": 65.2, "mean_absolute_difference_in_changes_between_members_as_percent_of_their_mean_size": 6.3}, "LDA against r²SCAN+rVV10": {"on_each_member's_sign": {"agree": 4, "disagree": 0}, "on_each_pair's_order": {"agree": 5, "disagree": 0, "too_close_to_tell": 1}, "mean_difference": -0.0435, "mean_absolute_difference_as_percent_of_the_mean_size": 29.8, "mean_absolute_difference_in_changes_between_members_as_percent_of_their_mean_size": 30.1}, "one-shot HSE06 against r²SCAN+rVV10": {"on_each_member's_sign": {"agree": 3, "disagree": 1}, "on_each_pair's_order": {"agree": 3, "disagree": 0, "too_close_to_tell": 3}, "mean_difference": -0.159, "mean_absolute_difference_as_percent_of_the_mean_size": 108.9, "mean_absolute_difference_in_changes_between_members_as_percent_of_their_mean_size": 10.5}}}, {"quantity": "the film's energy over the compound's usual crystal, against free HF and H2O at 0 K, in meV per cation", "methods_and_checks": ["Single points, in VASP unless another code is named, on r²SCAN+rVV10 structures that the learned potential PET-MAD searched, at 0 K with static nuclei. One-shot HSE06 is HSE06's energy and levels on r²SCAN+rVV10's orbitals, without self-consistency. It hasn't been checked against measurements. A search with twice the effort, from another seed, found a lower form, by over 0.02 J/m², in 3 of 34 films with an ending or moved ions that keep their phase. The largest gain was 0.09 J/m², or 8% of their mean surface energy. The records give the forms so found, but a film with no such start may have missed as much."], "members": [{"member": "cubic (Fm-3m), (111)", "note": "It has left its phase, as it was cut, and its middle fits the tetragonal (P4₂/nmc) crystal.", "r²SCAN+rVV10": 12.0, "r²SCAN": -28.4, "PBEsol": 0.9, "LDA": 4.8, "one-shot HSE06": -7.6}, {"member": "cubic P-43m (the rhombohedral R3m phase before any strain), (111)", "note": "It has left its phase, as it was cut, and its middle fits the tetragonal (P4₂/nmc) crystal. Its cut leaves two unlike faces.", "r²SCAN+rVV10": 16.6, "r²SCAN": -22.9, "PBEsol": 6.4, "LDA": 8.7, "one-shot HSE06": -0.1}, {"member": "monoclinic (P2₁/c), (-111)", "r²SCAN+rVV10": -46.9, "r²SCAN": -94.0, "PBEsol": -70.4, "LDA": -70.4, "one-shot HSE06": -86.2}, {"member": "monoclinic (P2₁/c), (111)", "r²SCAN+rVV10": 36.4, "r²SCAN": -17.7, "PBEsol": 5.9, "LDA": 25.5, "one-shot HSE06": -13.1}, {"member": "non-polar orthorhombic (Pbcn), (111)", "note": "ZrO2's free Pbcn crystal isn't quite a minimum in r²SCAN+rVV10. The bare film that its change counts from is only metastable, 0.29 J/m² over one that has left the phase, in r²SCAN+rVV10.", "r²SCAN+rVV10": 94.8, "r²SCAN": 27.0, "PBEsol": 81.0, "LDA": 134.6, "one-shot HSE06": 12.6}, {"member": "polar orthorhombic (Pca2₁), (111)", "note": "A film that we count as having left this phase is 0.06 J/m² lower in r²SCAN+rVV10. Its faces have over 11 μC/cm² of uncancelled charge.", "r²SCAN+rVV10": 48.3, "r²SCAN": 5.8, "PBEsol": 34.2, "LDA": 40.2, "one-shot HSE06": 19.6}, {"member": "tetragonal (P4₂/nmc), (101)", "r²SCAN+rVV10": 22.1, "r²SCAN": -17.1, "PBEsol": 13.2, "LDA": 15.3, "one-shot HSE06": 8.8}], "agreement": {"margin": 3.0, "all methods": {"on_each_member's_sign": {"agree": 3, "disagree": 4}, "on_each_pair's_order": {"agree": 17, "disagree": 4}}, "r²SCAN against r²SCAN+rVV10": {"on_each_member's_sign": {"agree": 3, "disagree": 4}, "on_each_pair's_order": {"agree": 20, "disagree": 0, "too_close_to_tell": 1}, "mean_difference": -47.2, "mean_absolute_difference_as_percent_of_the_mean_size": 119.3, "mean_absolute_difference_in_changes_between_members_as_percent_of_their_mean_size": 23.5}, "PBEsol against r²SCAN+rVV10": {"on_each_member's_sign": {"agree": 6, "disagree": 0, "too_close_to_tell": 1}, "on_each_pair's_order": {"agree": 19, "disagree": 1, "too_close_to_tell": 1}, "mean_difference": -16.0, "mean_absolute_difference_as_percent_of_the_mean_size": 40.5, "mean_absolute_difference_in_changes_between_members_as_percent_of_their_mean_size": 18.2}, "LDA against r²SCAN+rVV10": {"on_each_member's_sign": {"agree": 7, "disagree": 0}, "on_each_pair's_order": {"agree": 21, "disagree": 0}, "mean_difference": -3.51, "mean_absolute_difference_as_percent_of_the_mean_size": 37.6, "mean_absolute_difference_in_changes_between_members_as_percent_of_their_mean_size": 38.5}, "one-shot HSE06 against r²SCAN+rVV10": {"on_each_member's_sign": {"agree": 4, "disagree": 2, "too_close_to_tell": 1}, "on_each_pair's_order": {"agree": 17, "disagree": 4}, "mean_difference": -35.6, "mean_absolute_difference_as_percent_of_the_mean_size": 90.0, "mean_absolute_difference_in_changes_between_members_as_percent_of_their_mean_size": 56.4}}}, {"quantity": "the film's gap, in eV", "methods_and_checks": ["Single points, in VASP unless another code is named, on r²SCAN+rVV10 structures that the learned potential PET-MAD searched, at 0 K with static nuclei. One-shot HSE06 is HSE06's energy and levels on r²SCAN+rVV10's orbitals, without self-consistency. The crystals' ionisation energies in HSE06, one-shot or self-consistent, against 9 from photoemission on oxides and GaN: 7% off on average (our mark is 10%), and 3 are too large in size; the changes between them are 71% off (mark 50%), and 24 of 27 go the right way. This missed our marks. A search with twice the effort, from another seed, found a lower form, by over 0.02 J/m², in 3 of 34 films with an ending or moved ions that keep their phase. The largest gain was 0.09 J/m², or 8% of their mean surface energy. The records give the forms so found, but a film with no such start may have missed as much. One-shot gaps are wider than self-consistent ones by 10% in TiO2, 32% in CeO2, and within 5% of them in our other compounds that had both."], "members": [{"member": "cubic (Fm-3m), (111)", "note": "It has left its phase, as it was cut, and its middle fits the tetragonal (P4₂/nmc) crystal.", "r²SCAN+rVV10": 4.81, "one-shot HSE06": 6.04}, {"member": "cubic P-43m (the rhombohedral R3m phase before any strain), (111)", "note": "It has left its phase, as it was cut, and its middle fits the tetragonal (P4₂/nmc) crystal. Its cut leaves two unlike faces.", "r²SCAN+rVV10": 4.78, "one-shot HSE06": 6.0}, {"member": "monoclinic (P2₁/c), (-111)", "r²SCAN+rVV10": 4.25, "one-shot HSE06": 5.43}, {"member": "monoclinic (P2₁/c), (111)", "r²SCAN+rVV10": 4.31, "one-shot HSE06": 5.49}, {"member": "non-polar orthorhombic (Pbcn), (111)", "note": "ZrO2's free Pbcn crystal isn't quite a minimum in r²SCAN+rVV10. The bare film that its change counts from is only metastable, 0.29 J/m² over one that has left the phase, in r²SCAN+rVV10.", "r²SCAN+rVV10": 5.02, "one-shot HSE06": 6.24}, {"member": "polar orthorhombic (Pca2₁), (111)", "note": "A film that we count as having left this phase is 0.06 J/m² lower in r²SCAN+rVV10. Its faces have over 11 μC/cm² of uncancelled charge.", "r²SCAN+rVV10": 3.68, "one-shot HSE06": 4.96}, {"member": "tetragonal (P4₂/nmc), (101)", "r²SCAN+rVV10": 4.79, "one-shot HSE06": 6.01}], "agreement": {"margin": 0.05, "one-shot HSE06 against r²SCAN+rVV10": {"on_each_member's_sign": {"agree": 7, "disagree": 0}, "on_each_pair's_order": {"agree": 18, "disagree": 0, "too_close_to_tell": 3}, "mean_difference": 1.22, "mean_absolute_difference_as_percent_of_the_mean_size": 27.0, "mean_absolute_difference_in_changes_between_members_as_percent_of_their_mean_size": 7.1}}}, {"quantity": "the crystal's ionisation energy through the film's faces, as their mean, in eV", "methods_and_checks": ["Single points, in VASP unless another code is named, on r²SCAN+rVV10 structures that the learned potential PET-MAD searched, at 0 K with static nuclei. One-shot HSE06 is HSE06's energy and levels on r²SCAN+rVV10's orbitals, without self-consistency. The crystals' ionisation energies in HSE06, one-shot or self-consistent, against 9 from photoemission on oxides and GaN: 7% off on average (our mark is 10%), and 3 are too large in size; the changes between them are 71% off (mark 50%), and 24 of 27 go the right way. This missed our marks. A search with twice the effort, from another seed, found a lower form, by over 0.02 J/m², in 3 of 34 films with an ending or moved ions that keep their phase. The largest gain was 0.09 J/m², or 8% of their mean surface energy. The records give the forms so found, but a film with no such start may have missed as much. One-shot gaps are wider than self-consistent ones by 10% in TiO2, 32% in CeO2, and within 5% of them in our other compounds that had both."], "members": [{"member": "cubic (Fm-3m), (111)", "note": "It has left its phase, as it was cut, and its middle fits the tetragonal (P4₂/nmc) crystal."}, {"member": "cubic P-43m (the rhombohedral R3m phase before any strain), (111)", "note": "It has left its phase, as it was cut, and its middle fits the tetragonal (P4₂/nmc) crystal. Its cut leaves two unlike faces."}, {"member": "monoclinic (P2₁/c), (-111)", "r²SCAN+rVV10": 8.64, "one-shot HSE06": 9.37}, {"member": "monoclinic (P2₁/c), (111)", "r²SCAN+rVV10": 8.46, "one-shot HSE06": 9.19}, {"member": "non-polar orthorhombic (Pbcn), (111)", "note": "ZrO2's free Pbcn crystal isn't quite a minimum in r²SCAN+rVV10. The bare film that its change counts from is only metastable, 0.29 J/m² over one that has left the phase, in r²SCAN+rVV10.", "r²SCAN+rVV10": 8.98, "one-shot HSE06": 9.73}, {"member": "polar orthorhombic (Pca2₁), (111)", "note": "A film that we count as having left this phase is 0.06 J/m² lower in r²SCAN+rVV10. Its faces have over 11 μC/cm² of uncancelled charge."}, {"member": "tetragonal (P4₂/nmc), (101)", "r²SCAN+rVV10": 9.1, "one-shot HSE06": 9.82}], "agreement": {"margin": 0.05, "one-shot HSE06 against r²SCAN+rVV10": {"on_each_member's_sign": {"agree": 4, "disagree": 0}, "on_each_pair's_order": {"agree": 6, "disagree": 0}, "mean_difference": 0.732, "mean_absolute_difference_as_percent_of_the_mean_size": 8.3, "mean_absolute_difference_in_changes_between_members_as_percent_of_their_mean_size": 4.0}}}, {"quantity": "the energy of the change from the bare film, against free HF and H2O at 0 K, in eV for each (O replaced by 2 F)", "methods_and_checks": ["Single points, in VASP unless another code is named, on r²SCAN+rVV10 structures that the learned potential PET-MAD searched, at 0 K with static nuclei. One-shot HSE06 is HSE06's energy and levels on r²SCAN+rVV10's orbitals, without self-consistency. It hasn't been checked against measurements. A search with twice the effort, from another seed, found a lower form, by over 0.02 J/m², in 3 of 34 films with an ending or moved ions that keep their phase. The largest gain was 0.09 J/m², or 8% of their mean surface energy. The records give the forms so found, but a film with no such start may have missed as much."], "members": [{"member": "cubic (Fm-3m), (111)", "note": "It has left its phase, as it was cut, and its middle fits the tetragonal (P4₂/nmc) crystal.", "r²SCAN+rVV10": -2.406, "r²SCAN": -2.427, "PBEsol": -2.136, "LDA": -2.212, "one-shot HSE06": -2.258}, {"member": "cubic P-43m (the rhombohedral R3m phase before any strain), (111)", "note": "It has left its phase, as it was cut, and its middle fits the tetragonal (P4₂/nmc) crystal. Its cut leaves two unlike faces.", "r²SCAN+rVV10": -2.32, "r²SCAN": -2.314, "PBEsol": -2.064, "LDA": -2.206, "one-shot HSE06": -2.163}, {"member": "monoclinic (P2₁/c), (-111)", "r²SCAN+rVV10": -2.122, "r²SCAN": -2.049, "PBEsol": -1.85, "LDA": -2.144, "one-shot HSE06": -1.876}, {"member": "monoclinic (P2₁/c), (111)", "r²SCAN+rVV10": -2.23, "r²SCAN": -2.155, "PBEsol": -1.949, "LDA": -2.215, "one-shot HSE06": -1.981}, {"member": "non-polar orthorhombic (Pbcn), (111)", "note": "ZrO2's free Pbcn crystal isn't quite a minimum in r²SCAN+rVV10. The bare film that its change counts from is only metastable, 0.29 J/m² over one that has left the phase, in r²SCAN+rVV10.", "r²SCAN+rVV10": -2.547, "r²SCAN": -2.485, "PBEsol": -2.259, "LDA": -2.504, "one-shot HSE06": -2.314}, {"member": "polar orthorhombic (Pca2₁), (111)", "note": "A film that we count as having left this phase is 0.06 J/m² lower in r²SCAN+rVV10. Its faces have over 11 μC/cm² of uncancelled charge.", "r²SCAN+rVV10": -2.201, "r²SCAN": -2.146, "PBEsol": -1.934, "LDA": -2.19, "one-shot HSE06": -1.993}, {"member": "tetragonal (P4₂/nmc), (101)", "r²SCAN+rVV10": -2.267, "r²SCAN": -2.242, "PBEsol": -2.018, "LDA": -2.199, "one-shot HSE06": -2.085}], "agreement": {"margin": 0.03, "all methods": {"on_each_member's_sign": {"agree": 7, "disagree": 0}, "on_each_pair's_order": {"agree": 11, "disagree": 0, "too_close_to_tell": 10}}, "r²SCAN against r²SCAN+rVV10": {"on_each_member's_sign": {"agree": 7, "disagree": 0}, "on_each_pair's_order": {"agree": 20, "disagree": 0, "too_close_to_tell": 1}, "mean_difference": 0.0393, "mean_absolute_difference_as_percent_of_the_mean_size": 2.0, "mean_absolute_difference_in_changes_between_members_as_percent_of_their_mean_size": 25.9}, "PBEsol against r²SCAN+rVV10": {"on_each_member's_sign": {"agree": 7, "disagree": 0}, "on_each_pair's_order": {"agree": 20, "disagree": 0, "too_close_to_tell": 1}, "mean_difference": 0.269, "mean_absolute_difference_as_percent_of_the_mean_size": 11.7, "mean_absolute_difference_in_changes_between_members_as_percent_of_their_mean_size": 9.7}, "LDA against r²SCAN+rVV10": {"on_each_member's_sign": {"agree": 7, "disagree": 0}, "on_each_pair's_order": {"agree": 11, "disagree": 0, "too_close_to_tell": 10}, "mean_difference": 0.0604, "mean_absolute_difference_as_percent_of_the_mean_size": 2.9, "mean_absolute_difference_in_changes_between_members_as_percent_of_their_mean_size": 51.1}, "one-shot HSE06 against r²SCAN+rVV10": {"on_each_member's_sign": {"agree": 7, "disagree": 0}, "on_each_pair's_order": {"agree": 20, "disagree": 0, "too_close_to_tell": 1}, "mean_difference": 0.203, "mean_absolute_difference_as_percent_of_the_mean_size": 8.8, "mean_absolute_difference_in_changes_between_members_as_percent_of_their_mean_size": 30.0}}}, {"quantity": "the mean surface stress, in N/m", "methods_and_checks": ["Single points, in VASP unless another code is named, on r²SCAN+rVV10 structures that the learned potential PET-MAD searched, at 0 K with static nuclei. One-shot HSE06 is HSE06's energy and levels on r²SCAN+rVV10's orbitals, without self-consistency. It hasn't been checked against measurements. A search with twice the effort, from another seed, found a lower form, by over 0.02 J/m², in 3 of 34 films with an ending or moved ions that keep their phase. The largest gain was 0.09 J/m², or 8% of their mean surface energy. The records give the forms so found, but a film with no such start may have missed as much."], "members": [{"member": "cubic (Fm-3m), (111)", "note": "It has left its phase, as it was cut, and its middle fits the tetragonal (P4₂/nmc) crystal."}, {"member": "cubic P-43m (the rhombohedral R3m phase before any strain), (111)", "note": "It has left its phase, as it was cut, and its middle fits the tetragonal (P4₂/nmc) crystal. Its cut leaves two unlike faces."}, {"member": "monoclinic (P2₁/c), (-111)", "r²SCAN+rVV10": -0.16}, {"member": "monoclinic (P2₁/c), (111)", "r²SCAN+rVV10": 1.64}, {"member": "non-polar orthorhombic (Pbcn), (111)", "note": "ZrO2's free Pbcn crystal isn't quite a minimum in r²SCAN+rVV10. The bare film that its change counts from is only metastable, 0.29 J/m² over one that has left the phase, in r²SCAN+rVV10.", "r²SCAN+rVV10": 0.93}, {"member": "polar orthorhombic (Pca2₁), (111)", "note": "A film that we count as having left this phase is 0.06 J/m² lower in r²SCAN+rVV10. Its faces have over 11 μC/cm² of uncancelled charge."}, {"member": "tetragonal (P4₂/nmc), (101)", "r²SCAN+rVV10": 2.17}]}]}